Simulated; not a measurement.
{"formula": "NiGa2GeO6", "space_group": "C2/c", "property": "electronic permittivity and Born charges", "method": {"name": "HSE06 perturbation theory, with the ions held, on the structure from r²SCAN+U (U = 2.4 eV on Ni), in its magnetic order", "program": "dft", "known_error": "In our tests of HSE06 on 15 magnetic insulators, beside four in which it gave no value or didn't finish, the electronic permittivity was typically 6% from the measured one, and no crystal's mean error was much over 10%, except in two compounds of Eu, whose values were 20 and 51% too high."}, "notes": ["The indices and the reflectance, at normal incidence, hold well below the gap and above the vibrations, and the polarisability is by Clausius and Mossotti's relation. A single permittivity is a mean over directions, and the single index and the reflectance follow from the mean electronic permittivity. The principal indices are listed lowest first, and the birefringence is their spread.", "Tensors have x along a and y in the plane of a and b, and a Born tensor is that of the atom at its site's listed position, with a row for each direction of the field. An element's sites are numbered in the structure's order.", "The structure's stability wasn't tested in HSE06.", "The remaining notes are on the crystal's structure and ground state.", "In our tests on oxides of divalent Mn or Ni, the gap in r²SCAN with a U was mostly too narrow, by up to 1.8 eV.", "r²SCAN+U can choose the wrong magnetic order, or give one to a crystal that really has none."], "caution": "Some of these results are doubtful; see the notes after them.", "structure": {"cell": {"a": 9.361, "b": 8.756, "c": 5.116, "beta": 98.01}, "sites": [["Ni", "4e", 0, 0.0858, 0.25], ["Ga", "8f", 0.1879, 0.4022, 0.2951], ["Ge", "4e", 0, 0.7361, 0.25], ["O", "8f", 0.106, 0.252, 0.082], ["O", "8f", 0.1136, 0.1006, 0.6285], ["O", "8f", 0.1284, 0.4129, 0.6298]], "relaxed_in": "r²SCAN+U (U = 2.4 eV on Ni)", "starting_structure": "a calculated one from the Alexandria database"}, "values": {"electronic_permittivity": 3.74, "refractive_index": 1.93, "principal_refractive_indices": [1.909, 1.941, 1.953], "birefringence": 0.044, "reflectance_below_the_gap": 0.101, "electronic_polarisability_Å3_per_formula_unit": 11.8, "electronic_permittivity_tensor": [[3.65, 0, 0.02], [0, 3.77, 0], [0.02, 0, 3.81]], "born_charges_e": [{"site": "Ni", "mean": 2.02, "tensor": [[1.59, 0, -0.01], [0, 2.34, 0], [-0.04, 0, 2.14]]}, {"site": "Ga", "mean": 2.97, "tensor": [[3.13, 0.05, 0.13], [-0.12, 2.81, -0.03], [0.09, 0.07, 2.97]]}, {"site": "Ge", "mean": 4.15, "tensor": [[3.97, 0, -0.33], [0, 4.22, 0], [-0.12, 0, 4.26]]}, {"site": "O1", "mean": -1.92, "tensor": [[-1.63, -0.34, -0.31], [-0.36, -1.87, -0.2], [-0.28, -0.11, -2.27]]}, {"site": "O2", "mean": -2.04, "tensor": [[-2.38, 0.14, -0.07], [0.14, -1.97, -0.07], [-0.08, -0.09, -1.77]]}, {"site": "O3", "mean": -2.1, "tensor": [[-1.9, -0.48, 0.42], [-0.53, -2.25, -0.1], [0.35, -0.13, -2.14]]}]}, "ground_state": {"method": "r²SCAN+U", "program": "dft", "energy_above_hull_meV_per_atom": 30, "magnetic_order": "antiferromagnetic"}, "notes_on_the_results": {"notes": ["Those differ slightly, which adds to the error of any difference between the runs, and can by itself fail a check.", "The field's k-mesh was a little too coarse. So HSE06's response is corrected by half of the change that PBEsol+U shows from that mesh to a converged one, since HSE06's electronic permittivity changed by about that share in our tests. Uncorrected, the mean electronic permittivity is 3.72."]}, "run_times": {"this_property": ["HSE06 single point (40 atoms, 12 k-points, spin-polarised): 32 s on 16 vCPUs (AMD EPYC).", "HSE06 DFPT permittivity and Born charges with their ground state (40 atoms, 12 k-points, spin-polarised): 55 min on 32 vCPUs (Intel Xeon).", "PBEsol+U single point (40 atoms, 24 k-points, spin-polarised): 22 s on 4 vCPUs (AMD EPYC).", "PBEsol+U single point (40 atoms, 96 k-points, spin-polarised): 14 s on 16 vCPUs (AMD EPYC).", "PBEsol+U single point with band energies, 3 runs (40 atoms, 96 k-points, spin-polarised): from 15 s (bands at 10 k-points) to 57 s (bands at 47 k-points) on 16 vCPUs, summing to 93 s.", "PBEsol+U DFPT permittivity and Born charges with their ground state (40 atoms, 12 k-points, spin-polarised): 3.5 min on 16 vCPUs (AMD EPYC).", "PBEsol+U DFPT permittivity and Born charges with their ground state (40 atoms, 45 k-points, further k-points of its own for the field's response, spin-polarised): 3.5 min on 16 vCPUs (Intel Xeon).", "Together these used 32 vCPU-hours."]}}